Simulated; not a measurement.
{"formula": "MgSc2HfO6", "space_group": "R3", "property": "relaxed structure and formation energy", "method": {"name": "r²SCAN", "program": "dft", "known_error": "On oxides and halides in our tests, it missed measured formation enthalpies by 0.07 eV per atom and volumes by 1% on average. Its competing phases and elements may have used one too. Put on one zero, their energies agreed within 0.13 meV per atom in nine of ten, but about one magnetic run in fifty ended in another state."}, "notes": ["A learned potential took the relaxation's first steps, and DFT finished it. No distortion of lower symmetry was looked for, except any that an order of spins or orbitals brings, so the crystal may be unstable against one.", "The values with spin–orbit coupling rest on a further run, with no atom moved. All the others leave it out.", "The hull is built from a list of measured and predicted phases of these elements, in the same method. Most of those were relaxed by a learned potential and then loosely by DFT, which in a few left the potential's cell as it was.", "In our tests the cohesive energies of 22 transition metals missed by 0.4 eV per atom on average, and a compound carries its elements' errors in proportion.", "A label such as Sc1 counts that element's sites, in the structure's order.", "Our list of phases has no other structure of this formula, so none was compared.", "The gap in r²SCAN is typically 20 to 30% too narrow, by our tests."], "structure": {"cell": {"a": 5.311, "c": 14.216}, "sites": [["Mg", "3a", 0, 0, 0], ["Sc", "3a", 0, 0, 0.2129], ["Sc", "3a", 0, 0, 0.7102], ["Hf", "3a", 0, 0, 0.5005], ["O", "9b", 0.0061, 0.3057, 0.1057], ["O", "9b", 0.0371, 0.6669, 0.2709]], "relaxed_in": "r²SCAN", "before_relaxation": {"source": "a calculated one from the Alexandria database", "space_group": "R3", "cell": {"a": 5.351, "c": 14.331}, "sites": [["Mg", "3a", 0, 0, 0], ["Sc", "3a", 0, 0, 0.2131], ["Sc", "3a", 0, 0, 0.7108], ["Hf", "3a", 0, 0, 0.5012], ["O", "9b", 0.0073, 0.3076, 0.1059], ["O", "9b", 0.0379, 0.6674, 0.2708]]}}, "values": {"formation_energy_eV_per_atom": -3.615, "energy_above_hull_meV_per_atom": 49, "cohesive_energy_eV_per_atom": 6.93, "band_gap_eV": 5.13, "gap_is_direct": false, "least_direct_gap_eV": 5.17, "density_g_per_cm3": 5.58, "volume_Å3_per_atom": 11.58, "magnetic_order": "none", "formation_energy_with_spin_orbit_eV_per_atom": -3.614, "band_gap_with_spin_orbit_eV": 5.09, "least_direct_gap_with_spin_orbit_eV": 5.14, "dimensions_of_bonding": 3, "is_polar": true, "nearest_neighbours_Å": {"Hf–O": 2.03, "Sc–O": 2.05, "Mg–O": 2.08}, "neighbours": {"Mg": "6 O (3 at 2.08 and 3 at 2.20 Å) [MgO₆ octahedron, angles 78 to 103°]", "Sc1": "6 O (3 at 2.05 and 3 at 2.22 Å) [ScO₆ octahedron, angles 78 to 105°]", "Sc2": "6 O (3 at 2.08 and 3 at 2.18 Å) [ScO₆ octahedron, angles 77 to 103°]", "Hf": "6 O (3 at 2.03 and 3 at 2.16 Å) [HfO₆ octahedron, angles 78 to 103°]", "O1": "1 Hf at 2.03 Å, 2 Sc at 2.08 and 2.22 Å and 1 Mg at 2.20 Å", "O2": "2 Sc at 2.05 and 2.18 Å, 1 Mg at 2.08 Å and 1 Hf at 2.16 Å"}, "shortest_distances_of_other_pairs_Å": {"Sc–Hf": 2.98, "Mg–Sc": 3.03, "Sc–Sc": 3.85, "Mg–Hf": 3.87}, "lowest_mixture_of_other_formulas": [{"formula": "Sc2O3", "space_group": "Ia-3", "share_of_atoms": 0.5, "formation_energy_eV_per_atom": -3.857, "structure_is_from": "the Materials Project"}, {"formula": "HfO2", "space_group": "P2_1/c", "share_of_atoms": 0.3, "formation_energy_eV_per_atom": -3.802, "structure_is_from": "the Materials Project"}, {"formula": "MgO", "space_group": "Fm-3m", "share_of_atoms": 0.2, "formation_energy_eV_per_atom": -2.973, "structure_is_from": "the Materials Project"}], "energy_above_that_mixture_meV_per_atom": 49}, "notes_on_the_results": {"notes": ["Through its 6 O, Mg shares a face with 1 Sc, edges with 3 Sc, and corners with 3 Sc and 6 Hf. Through its 6 O, Sc1 shares a face with 1 Mg, edges with 3 Hf, and corners with 3 Mg and 6 Sc (Sc–O–Sc 130 to 131°). Through its 6 O, Sc2 shares a face with 1 Hf, edges with 3 Mg, and corners with 6 Sc (Sc–O–Sc 130 to 131°) and 3 Hf. Through its 6 O, Hf shares a face with 1 Sc, edges with 3 Sc, and corners with 6 Mg and 3 Sc.", "The formation energy is relative to hcp Mg, hcp Sc (ferromagnetic in r²SCAN, unlike the real metal; the moments lower that metal by about 40 meV per Sc atom), hcp Hf and O₂ molecules.", "No moments survive from a start with parallel spins.", "The band gap is indirect, from a point near k = (0, 0, 0.29) to a point near k = (0.18, 0.35, 0.31). The least direct gap lies at a point near k = (0.26, 0.28, 0.3). Here k is in the reciprocal axes of the conventional cell."]}, "run_times": {"relaxation_and_ground_state": ["The learned potential PET-MAD, first guess at the structure, which DFT may not use (10 atoms): 11 s on 4 vCPUs (Intel Xeon).", "r²SCAN single point, 3 runs (10 atoms): from 4 s (4×4×4 k-mesh) to 13 s (7×7×7 k-mesh) on 4 vCPUs (AMD EPYC), summing to 29 s.", "r²SCAN relaxation (10 atoms, 98 k-points, 5 steps): 11 s on 4 vCPUs (AMD EPYC).", "r²SCAN single point with band energies, 3 runs (10 atoms, 98 k-points): from 11 s (bands at 45 k-points) to 16 s (bands at 66 k-points) on 4 vCPUs (AMD EPYC), summing to 42 s.", "r²SCAN+SOC single point with band energies (10 atoms, 4×4×4 k-mesh, bands at 13 k-points): 18 s on 4 vCPUs (AMD EPYC).", "Together these used 7.4 vCPU-minutes."]}}